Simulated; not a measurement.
{"formula": "Zr4GaGe", "space_group": "P4/mcc", "property": "optical response and colour of a metal", "method": {"name": "r²SCAN", "program": "dft", "known_error": "In our tests on 21 metals, its reflectance near 633 nm missed the measured one by 4 percentage points in the median, but by 19 to 28 in copper, TiN and AuAl₂, and in an earlier test by 38 in VN."}, "notes": ["The spectrum is that of independent particles, without local fields or spin–orbit coupling. The free electrons' damping isn't calculated, but taken as 0.1 eV. The transitions between bands are smeared by 0.1 eV, and their lifetimes, which would smooth peaks and dips, are left out.", "A reflectance is a flat surface's at normal incidence, and the colour is that of its mirror reflection in daylight. They and ε are means over polarisations. The film is free-standing and has that mean ε, and the sunlight is AM1.5G. The sphere is far smaller than the wavelength, and a value for a range is a mean over photon energy.", "The lowest plasmon is taken as the first energy at which ε₁ rises through zero with an ε₂ under 2, or under 5 if that zero is sharp. The strongest peak of energy loss can lie far higher. Over 8 eV ε₁ often grazes zero, so the plasmon can be many eV wide, and another zero could have counted. Its energy hasn't been tested against measurement."], "structure": {"cell": {"a": 6.687, "c": 5.418}, "sites": [["Zr", "8m", 0.1554, 0.3458, 0], ["Ga", "2a", 0, 0, 0.25], ["Ge", "2c", 0.5, 0.5, 0.25]], "relaxed_in": "r²SCAN", "starting_structure": "a calculated one from the Alexandria database"}, "values": {"unscreened_plasma_energy_of_free_electrons_eV": 3.74, "least_unscreened_plasma_energy_over_polarisations_eV": 3.25, "polarisation_of_plasmon_and_onset": "along c", "lowest_plasmon_eV": 16.9, "interband_onset_eV": null, "reflectance_percent": {"450 nm": 50, "550 nm": 48, "633 nm": 49, "650 nm": 49}, "permittivity_at_633_nm": {"ε1": 3.6, "ε2": 17}, "interband_ε2": {"0.5 eV": 53, "0.75 eV": 38, "1 eV": 32, "1.25 eV": 22, "1.5 eV": 18, "2 eV": 17, "3 eV": 12, "5 eV": 9.2}, "colour_CIELAB": {"L*": 75, "a*": 0, "b*": 0, "C*": 1}, "sunlight_absorbed_by_an_opaque_piece_percent": 45, "daylight_through_a_10_nm_film_percent": 26, "width_of_hyperbolic_range_eV": 0.0, "absorption_of_a_small_sphere_in_water_um2_per_um3": {"400 to 700 nm": 16, "700 to 1350 nm": 6.1}, "mean_interband_ε2_from_800_to_2500_nm": 31}, "ground_state": {"method": "r²SCAN", "program": "dft", "energy_above_hull_meV_per_atom": 9, "magnetic_order": "none"}, "notes_on_the_results": {"notes": ["The free electrons' plasma energy is 3.74 eV (3.2 across c and 4.6 along c). The plasmon is given for light polarised along c, where the crystal conducts best. That polarisation's ε₁ first rises through zero at 2.30 eV, but with an ε₂ of 12 that is too damped to count as a plasmon. The lowest zero that is sharp, or has little loss, is the plasmon at 16.90 eV.", "Up to 8 eV, the mean ε₂ of the transitions between bands has a local peak of 13 at 5.6 eV. For light polarised along c, the ε₂ of the transitions between bands is already over 1 at 0.3 eV, the lowest energy that is looked at, so no onset is given. A clear window, in which it stays under 1 just above the plasmon, is looked for only where the plasmon lies under 5 eV.", "At 633 nm, by axis, ε is 6.8 + 18i across c and −3.0 + 14i along c. Depending on the polarisation, it reflects 47% across c and 53% along c, a contrast of 6 points.", "The absorption of a small sphere of it in water has no strong, clear peak between 0.5 and 5 eV, but rises to 45 μm² per μm³ by 5 eV. The sphere's plasmon needs ε₁ near −3.5 and a small ε₂.", "From 0.96 eV to 2.29 eV, ε₁ is negative for one polarisation and positive for another, and that is the widest of several such stretches. But to count as hyperbolic it has to be larger in size than ε₂ in both, and no such range is 0.05 eV wide. Within that stretch it comes nearest at 1.78 eV, where ε is 5.9 + 18i across c and −4.4 + 13i along c.", "The remaining notes are on the crystal's structure and ground state.", "The crystal lies 9 meV per atom above another structure of this formula, one built by analogy with a form of Hf₄GaGe, in space group I422."]}, "run_times": {"this_property": ["r²SCAN single point with independent-particle optics (12 atoms, 250 k-points, 186 bands, k·p interpolation between the k-points): 2.5 min on 4 vCPUs (AMD EPYC)."]}}